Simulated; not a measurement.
{"material": "amorphous Hf₆₁Zr₃₀Sc₉ oxynitride with 18% N", "family": "amorphous high-κ oxides", "design": {"base": "Hf", "second": "Zr", "second_percent": 30, "third": "Sc", "third_percent": 9, "fourth": null, "fourth_percent": 0, "nitrogen": 18}, "nominal_atomic_percent": {"Hf": 21.84, "N": 11.56, "O": 52.65, "Sc": 3.22, "Zr": 10.74}, "method": "One cell of this glass, which learned potentials quenched from the melt and DFT then relaxed. One cell's values scatter about the glass's. Springs kept the hot anions from pairing. So fast a quench leaves more disorder than a real glass has, and the composition may really crystallise or unmix. VASP then calculated the cells in r²SCAN+rVV10 at one k-point, without spin. A cell counts as relaxed if no force is over 0.15 eV/Å. A learned potential proposes how the ions follow a strain or a field, and directions in which it slides are pinned. That can leave one cell's modulus a fifth too high. The moduli are Voigt's averages, an upper bound. Neighbours are counted within 1.32 times the cation's usual distance to its three nearest anions, and their means are over the cations. The mean bond length averages each kind of bond's median. The formation energy is from the elements' crystals and molecules, whose runs had their own cutoff and k-meshes, with no correction. The electrons' responses are plain r²SCAN's. The spectrum is of independent electrons on a finer mesh, with the empty bands raised by HSE06's shift. Tauc's line is fitted where α is 30,000 to 200,000 per cm, and no gap is given where it ends well below the cells' lowest transitions. The index is at 633 nm, from ε∞ in a finite field, with that spectrum's dispersion.", "check_against_measurements": {"summary": "Against measurements on dense films and bulk glasses of oxides and oxynitrides, this method's mean error, and its root-mean-square error in a change, were: density 1% low and 5% (45 cases); Young's modulus 18% low and 21% (29 cases); index 1% high and 3% (34 cases); dielectric constant κ 3% low and 37% (76 cases); Tauc gap 13% low and 23% (31 cases, and 1 with no value). Over amorphous materials of all sorts, they were 1% high and 2% for 50 bond lengths, and 1% high and 13% for 53 coordination numbers. No formation energy or thermal conductivity was compared.", "properties": {"density": {"bar": "met", "least_change_taken_as_resolved": "12%"}, "Young's modulus": {"bar": "missed, with an error in a change of 21% (23% among films), against a bar of 11% and 64% for predicting no change", "least_change_taken_as_resolved": "26%"}, "refractive index": {"bar": "missed, with an error in a change of 4.1% among films, against a bar of 3.5% and 19% for predicting no change", "least_change_taken_as_resolved": "7%"}, "dielectric constant κ": {"bar": "missed, with an error in a change of 37% (45% among films), against a bar of 15% and 90% for predicting no change", "least_change_taken_as_resolved": "57%"}, "Tauc gap": {"bar": "missed, with an error in a change of 23%, against a bar of 9% and 39% for predicting no change", "least_change_taken_as_resolved": "26%"}, "mean bond length": {"bar": "missed, with an error in a change of 2.7% among films, against a bar of 2% and 22% for predicting no change", "least_change_taken_as_resolved": "4%"}, "mean coordination number": {"bar": "missed, with an error in a change of 13% (15% among films), against a bar of 10% and 69% for predicting no change", "least_change_taken_as_resolved": "17%"}}}, "known_limit": "In the comparison with measurements, five of nine films with much La or Zr had a calculated κ of 1.6 to 1.8 times the measured one, though two of LaLuO₃ had a third too little. So a rise in κ that comes from adding either may not be real.", "atoms_in_the_cell": {"Hf": 21, "N": 11, "O": 52, "Sc": 3, "Zr": 11}, "density_g_per_cm3": 8.153, "youngs_modulus_gpa": 151.821, "mean_coordination": 6.257, "mean_bond_length_angstrom": 2.135, "formation_energy_ev_per_atom": -3.338, "static_dielectric_constant": 22.943, "refractive_index": 2.297, "tauc_gap_ev": 3.861, "bulk_modulus_gpa": 143.001, "shear_modulus_gpa": 57.375, "electronic_dielectric_constant": 5.04, "hse06_gap_between_levels_at_gamma_ev": 3.714, "failures": [], "structure_from_the_learned_potential": {"cubic_cell_side_angstrom": 10.614, "positions_angstrom": {"Hf": [[10.08, 6.411, 9.158], [0.231, 8.271, 6.726], [1.282, 3.366, 6.408], [5.884, 1.884, 2.751], [5.918, 6.893, 6.051], [2.703, 3.03, 3.356], [8.729, 2.543, 4.479], [6.657, 2.11, 7.282], [7.613, 9.278, 7.636], [6.692, 5.028, 9.296], [8.481, 10.44, 2.497], [6.519, 7.857, 1.377], [5.099, 7.96, 9.177], [3.192, 8.588, 5.825], [0.685, 0.212, 4.427], [0.706, 3.808, 10.464], [8.484, 7.634, 3.987], [3.104, 5.935, 1.485], [5.533, 0.156, 0.003], [10.393, 1.044, 7.888], [1.003, 0.814, 0.775]], "N": [[7.038, 1.118, 1.117], [9.338, 8.312, 8.248], [6.188, 6.722, 10.349], [9.965, 9.292, 3.514], [2.049, 2.225, 10.438], [2.344, 9.662, 4.26], [1.734, 4.548, 2.476], [8.497, 8.646, 1.221], [6.651, 9.464, 9.525], [1.895, 9.613, 1.039], [9.984, 6.549, 2.935]], "O": [[4.388, 4.125, 1.772], [7.25, 2.918, 8.955], [9.664, 4.169, 3.881], [9.891, 3.085, 1.206], [7.058, 9.046, 3.264], [7.382, 5.991, 4.936], [4.784, 5.646, 4.814], [7.26, 3.529, 3.049], [9.598, 7.131, 5.653], [4.489, 10.122, 6.532], [4.816, 4.4, 9.437], [7.358, 8.514, 5.716], [4.911, 8.222, 4.881], [2.54, 4.815, 10.478], [4.343, 1.452, 1.368], [4.797, 1.545, 9.26], [3.236, 7.233, 10.188], [7.336, 1.0, 3.929], [1.939, 1.186, 2.584], [7.644, 4.23, 0.4], [9.836, 1.262, 3.416], [0.71, 4.828, 8.691], [7.401, 6.288, 2.467], [3.841, 9.774, 9.379], [10.099, 2.512, 9.3], [9.986, 2.288, 6.271], [2.911, 4.167, 7.419], [1.196, 7.242, 8.306], [4.747, 2.166, 6.731], [1.966, 7.168, 2.609], [1.748, 1.643, 7.572], [4.969, 9.288, 1.299], [7.071, 0.344, 6.547], [4.852, 6.659, 2.243], [2.489, 4.321, 4.984], [4.72, 3.172, 4.059], [6.544, 7.525, 7.836], [1.664, 2.034, 4.889], [0.15, 4.932, 5.991], [8.523, 5.48, 8.219], [0.129, 7.999, 10.504], [4.835, 0.411, 3.666], [10.468, 10.232, 6.248], [9.592, 0.479, 0.793], [8.614, 0.402, 8.674], [10.083, 5.505, 0.323], [2.113, 9.446, 7.444], [5.877, 4.989, 7.141], [1.652, 7.259, 5.526], [4.03, 7.179, 7.441], [7.559, 3.283, 5.981], [0.553, 10.443, 9.443]], "Sc": [[2.702, 5.755, 8.626], [8.787, 5.197, 6.225], [6.069, 10.003, 4.92]], "Zr": [[0.915, 5.749, 4.104], [3.326, 10.119, 2.551], [0.264, 8.177, 2.001], [8.397, 2.314, 10.565], [3.902, 3.042, 10.567], [8.99, 4.877, 2.01], [3.522, 0.614, 7.822], [1.946, 8.835, 9.615], [5.775, 5.098, 3.177], [4.394, 4.082, 6.069], [9.173, 9.442, 10.104]]}}, "structure_relaxed_by_dft": {"cubic_cell_side_angstrom": 10.615, "positions_angstrom": {"Hf": [[10.079, 6.413, 9.156], [0.228, 8.275, 6.709], [1.285, 3.369, 6.399], [5.886, 1.888, 2.75], [5.914, 6.886, 6.058], [2.711, 3.019, 3.336], [8.71, 2.527, 4.491], [6.654, 2.075, 7.317], [7.613, 9.284, 7.619], [6.71, 5.031, 9.295], [8.477, 10.446, 2.503], [6.523, 7.854, 1.393], [5.1, 7.97, 9.185], [3.2, 8.574, 5.839], [0.679, 0.219, 4.423], [0.71, 3.824, 10.479], [8.484, 7.628, 3.998], [3.13, 5.939, 1.467], [5.522, 0.158, 0.006], [10.402, 1.052, 7.894], [0.982, 0.836, 0.786]], "N": [[7.04, 1.111, 1.121], [9.351, 8.34, 8.239], [6.19, 6.728, 10.351], [9.965, 9.281, 3.518], [2.057, 2.233, 10.456], [2.338, 9.666, 4.289], [1.732, 4.539, 2.457], [8.507, 8.648, 1.226], [6.679, 9.476, 9.538], [1.873, 9.627, 1.037], [9.988, 6.54, 2.944]], "O": [[4.379, 4.133, 1.775], [7.273, 2.932, 8.96], [9.642, 4.17, 3.922], [9.904, 3.078, 1.222], [7.063, 9.046, 3.267], [7.357, 5.97, 4.914], [4.768, 5.649, 4.824], [7.271, 3.523, 3.049], [9.573, 7.119, 5.671], [4.514, 10.104, 6.543], [4.827, 4.418, 9.439], [7.349, 8.496, 5.71], [4.905, 8.218, 4.872], [2.543, 4.815, 10.47], [4.361, 1.469, 1.363], [4.821, 1.548, 9.241], [3.234, 7.241, 10.19], [7.328, 0.994, 3.922], [1.937, 1.16, 2.596], [7.646, 4.238, 0.405], [9.825, 1.262, 3.406], [0.709, 4.838, 8.7], [7.419, 6.294, 2.461], [3.849, 9.787, 9.386], [10.119, 2.508, 9.322], [9.979, 2.304, 6.274], [2.914, 4.181, 7.412], [1.187, 7.25, 8.296], [4.748, 2.154, 6.729], [1.983, 7.16, 2.591], [1.751, 1.658, 7.564], [4.97, 9.276, 1.301], [7.09, 0.345, 6.514], [4.868, 6.655, 2.259], [2.5, 4.3, 4.968], [4.742, 3.179, 4.051], [6.528, 7.556, 7.837], [1.637, 2.045, 4.869], [0.17, 4.952, 6.009], [8.525, 5.495, 8.199], [0.12, 7.999, 10.499], [4.829, 0.407, 3.654], [10.486, 10.241, 6.25], [9.575, 0.475, 0.789], [8.6, 0.429, 8.659], [10.067, 5.513, 0.324], [2.119, 9.454, 7.453], [5.877, 5.004, 7.145], [1.653, 7.253, 5.523], [4.017, 7.181, 7.441], [7.537, 3.257, 6.008], [0.551, 10.463, 9.45]], "Sc": [[2.7, 5.76, 8.618], [8.798, 5.173, 6.199], [6.066, 10.003, 4.909]], "Zr": [[0.934, 5.736, 4.102], [3.317, 10.088, 2.566], [0.253, 8.156, 1.996], [8.4, 2.308, 10.568], [3.915, 3.051, 10.564], [8.991, 4.86, 2.018], [3.522, 0.611, 7.811], [1.935, 8.845, 9.621], [5.795, 5.108, 3.207], [4.402, 4.069, 6.069], [9.149, 9.457, 10.101]]}}, "run_times": ["melt and quench on the learned potential PET-MAD-S 1.6 (with VASP's single points, to correct its pressure), 6 runs (95 to 100 atoms): 3,369 to 8,551 s each on 4 vCPUs (AMD EPYC, Intel Xeon).", "r²SCAN+rVV10 relaxation in VASP, 6 runs (95 to 100 atoms): 381 to 1,180 s each on 16 vCPUs (AMD EPYC).", "r²SCAN response to a field in VASP, 4 runs (98 to 100 atoms): 956 to 2,885 s each on 16 vCPUs (AMD EPYC, Intel Xeon).", "r²SCAN+rVV10 force constants in VASP, 4 runs (98 to 100 atoms): 697 to 1,283 s each on 16 vCPUs (AMD EPYC).", "r²SCAN+rVV10 elastic constants in VASP, 6 runs (95 to 100 atoms): 963 to 1,458 s each on 16 vCPUs (AMD EPYC, Intel Xeon).", "HSE06 levels in VASP, 4 runs (98 to 100 atoms): 152 to 361 s each on 16 vCPUs (AMD EPYC, Intel Xeon).", "r²SCAN optical spectrum in VASP, 4 runs (98 to 100 atoms): 570 to 1,070 s each on 16 vCPUs (AMD EPYC, Intel Xeon)."]}